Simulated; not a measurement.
{"material": "amorphous SiO₂/largely crystalline HfO₂ with an oxide layer of P, at 3.6×10¹⁴ cations/cm²", "family": "thinner and thicker dipole layers between amorphous silica and largely crystalline hafnia", "design": {"dopant": "P", "codopant": null, "share": 50, "cations": 4}, "added_cations_1e14_per_cm2": {"P": 3.63}, "method": "Learned potentials made this structure. NEP89 quenched the two films, and PET-MAD relaxed them, and then, with every mass set to 25 u, melted the middle of the stack at 5000 K, held it at 3200 K for 4.5 ps, cooled it to 1400 K in 9 ps and then to 100 K, and relaxed it. r²SCAN at 500 eV (PAW, Γ point, dipole correction) then relaxed it for up to 12 steps, towards 0.12 eV/Å. Atoms tagged 0 stayed where the potentials put them, and those tagged 2 moved as one body. The undoped stacks' and crystalline oxides' values were calculated beforehand in the DFT code, with the same PAW files. A threshold shift is the vacuum step of a blank, which is the same stack with a layer of HfO₂, less this stack's. In trials with P alone, at eight cations a cell, no chain of bonds joined the silica to the hafnia in 3 of 16 cells. The shift of such a cell is that of two separate faces with the oxide between them, and not of a bonded gate stack. The blank's layer has as many cations as this one. What HSE06 adds to the blank is taken from a blank with eight. No cell was tested for whether bonds still join the silica to the hafnia.", "check_against_measurements": "At this dose the method failed its check. With La, Al and Y, mean shifts from the blank were 0.165 V off, where predicting no shift gives 0.166, though the three came out in the measured order. From the stack with no layer, which wasn't the check's zero, they were 0.05 V off. The measured values were interpolated or scaled from other doses, and the other elements and quantities are unchecked at this one. No measured shift was compared for P.", "limits": "There is no silicon channel, gate metal or fixed charge, and the layer was put at the interface by hand. The potentials have no explicit long-range electrostatics. PET-MAD's energies favour large dipoles more than r²SCAN's do, so it probably exaggerates differences between layers. The slab's free faces can set its gap. The melt's height is fixed by an assumed volume for each oxide, which the added thickness mostly repeats.", "note": "This is one small glass. Its step scatters from glass to glass by 0.6 to 1.2 V, depending on the layer, so only the mean of many is a prediction. A state's shares are as the DFT code divides it among the atoms, and another division would give other shares.", "zero_of_the_shifts": "The blank only adds HfO₂ to HfO₂, which should shift nothing, yet its vacuum step lies 0.21 ± 0.05 V from that of the stack with no layer, for an unknown cause. So the zero of these shifts is unsure by about that much, and those from the blank were mostly more negative than the measured ones.", "threshold_shift_of_all_cells_V": {"mean": -0.43, "standard_error": 0.091, "cells": 123, "mean_from_the_stack_with_no_layer": -0.207}, "r2SCAN": {"vacuum_step_hafnia_less_silica_eV": -1.726, "slab_gap_eV": 3.684, "highest_filled_state_shares": {"O": 0.97, "Si": 0.03, "Hf": 0.0, "P": 0.0}, "lowest_empty_state_shares": {"O": 0.43, "Si": 0.0, "Hf": 0.57, "P": 0.0}, "threshold_shift_V": -0.156, "largest_force_left_eV_per_angstrom": 0.089, "dopants": {"P": {"effective_coordination_number": 3.93, "oxygen_bond_angstrom": 1.538, "share_of_its_oxygens_on_Si": 0.07, "share_of_its_oxygens_on_Hf": 0.87}}, "Si_O_Si_bridges": 48, "oxygens_on_one_Si": 1, "O_O_bonds": 0}, "structure_from_the_learned_potentials": {"cell_angstrom": [10.5, 10.5, 29.0], "elements": "O O Si O O O O Si O O O Si O O O Si O Si Si O O O O O O O Si O Si Si O O O Si O O Si O Si O Si O O O O Si O O Si O Si O O O O Si O O Si O O Si Si O O Si Si O Si Si O O O Hf O Hf O Hf Hf Hf Hf Hf O O O O O Hf O O O O O O O Hf O Hf O Hf O Hf O O Hf O Hf O Hf O O O Hf O O O O Hf O O O O O Hf O Hf Hf O O O Hf O Hf O O O O Hf O Hf O O O O P O O O O O P O O O P O P O", "tags": "01110110011110011111010011011001010100000110011000001100011110110000110111122212122222121112121122212221112212111122212212121121121111112222212111111111111111", "positions_angstrom": [[8.967, 6.445, 8.493], [10.015, 10.319, 12.975], [1.41, 3.35, 12.18], [4.962, 6.834, 10.024], [9.405, 0.626, 8.379], [8.489, 5.873, 12.77], [9.248, 4.795, 10.575], [9.169, 3.607, 6.624], [5.308, 5.463, 5.665], [5.526, 3.195, 13.182], [8.299, 8.428, 12.766], [7.648, 7.106, 12.134], [3.746, 8.005, 12.053], [7.286, 8.563, 8.256], [1.901, 3.538, 7.906], [0.782, 0.338, 12.123], [8.411, 10.395, 10.895], [2.033, 4.36, 9.279], [9.613, 10.325, 9.761], [2.866, 9.489, 10.024], [4.008, 9.13, 7.745], [3.608, 4.717, 9.425], [6.119, 5.39, 8.098], [0.86, 5.498, 9.166], [4.522, 0.03, 11.76], [8.204, 3.259, 12.389], [3.455, 10.267, 8.741], [5.906, 4.275, 11.123], [3.314, 9.465, 11.584], [6.698, 5.622, 6.546], [3.082, 10.198, 5.584], [0.438, 0.308, 10.53], [2.336, 0.606, 7.917], [8.537, 9.971, 12.455], [7.866, 4.524, 6.199], [1.031, 1.849, 12.516], [9.377, 0.523, 6.752], [7.292, 7.122, 6.19], [1.704, 3.716, 6.303], [3.676, 7.601, 5.45], [1.979, 0.696, 6.322], [2.039, 9.906, 12.469], [6.087, 6.981, 12.472], [3.804, 6.419, 7.63], [4.608, 0.813, 9.264], [4.44, 3.903, 12.103], [6.428, 1.714, 11.114], [8.884, 2.026, 6.3], [8.414, 7.812, 9.167], [9.402, 3.874, 8.209], [4.685, 5.792, 8.821], [0.396, 0.261, 6.174], [1.587, 3.542, 10.598], [2.716, 3.708, 13.11], [2.661, 4.949, 5.74], [9.754, 5.168, 9.114], [0.123, 4.007, 5.942], [0.172, 4.285, 12.721], [6.658, 3.099, 11.959], [3.936, 5.459, 12.095], [7.769, 7.323, 10.547], [7.172, 8.71, 6.622], [9.172, 4.547, 12.153], [3.948, 2.579, 11.198], [8.358, 9.813, 6.254], [4.127, 9.036, 6.129], [3.829, 6.07, 6.047], [2.122, 2.226, 5.746], [4.719, 6.787, 11.632], [4.885, 1.304, 10.804], [5.762, 9.239, 5.956], [9.707, 8.755, 9.377], [0.672, 5.031, 15.734], [8.72, 2.206, 17.056], [10.1, 1.166, 17.977], [3.876, 9.386, 22.015], [0.374, 5.505, 23.495], [2.123, 1.55, 23.119], [3.979, 8.366, 17.964], [7.371, 4.142, 22.025], [5.622, 5.458, 19.336], [2.124, 6.802, 23.123], [9.114, 5.552, 21.544], [7.376, 7.95, 23.55], [9.112, 0.302, 21.532], [0.374, 7.948, 23.546], [4.004, 9.873, 19.81], [0.373, 4.139, 22.021], [7.38, 9.516, 19.95], [2.827, 10.146, 17.348], [7.327, 4.322, 19.928], [5.627, 8.272, 21.735], [7.575, 1.173, 18.49], [2.123, 5.551, 21.54], [10.121, 6.951, 19.406], [2.802, 1.56, 16.78], [7.371, 2.697, 23.548], [7.373, 9.388, 22.016], [9.12, 3.026, 21.732], [9.033, 5.335, 19.404], [9.123, 8.272, 21.732], [0.372, 9.387, 22.017], [7.368, 0.255, 23.49], [0.388, 4.303, 19.929], [7.694, 7.57, 16.838], [0.322, 9.687, 19.955], [9.119, 1.552, 23.118], [5.622, 3.026, 21.734], [2.085, 10.378, 19.336], [5.625, 5.554, 21.542], [2.204, 1.786, 18.785], [4.537, 7.081, 19.357], [2.336, 4.021, 15.166], [1.669, 2.165, 15.33], [3.875, 0.252, 23.488], [2.125, 3.023, 21.729], [0.374, 2.695, 23.541], [9.094, 10.238, 19.042], [5.621, 0.303, 21.53], [3.874, 7.947, 23.546], [3.992, 4.191, 19.903], [2.124, 8.272, 21.731], [5.816, 9.177, 17.808], [5.625, 6.801, 23.128], [6.046, 0.539, 15.489], [2.233, 3.843, 19.045], [5.622, 1.548, 23.118], [7.413, 6.418, 18.499], [2.75, 3.598, 17.127], [0.366, 0.255, 23.488], [5.921, 0.1, 19.198], [7.431, 9.006, 15.311], [1.495, 6.806, 19.787], [8.868, 8.906, 17.667], [6.192, 6.531, 15.753], [9.135, 3.6, 15.408], [7.37, 5.505, 23.506], [9.122, 6.803, 23.128], [3.87, 2.695, 23.548], [3.874, 4.139, 22.022], [2.121, 0.3, 21.536], [2.089, 5.694, 18.4], [3.874, 5.505, 23.497], [2.132, 8.361, 18.834], [4.853, 5.922, 16.15], [7.466, 0.236, 13.468], [4.335, 2.246, 15.509], [3.898, 7.113, 16.447], [6.739, 2.779, 16.433], [4.118, 5.078, 15.114], [5.581, 1.852, 16.282], [9.515, 4.258, 17.631], [5.095, 5.078, 17.423], [8.542, 0.772, 15.648], [7.436, 10.467, 15.002], [4.986, 1.398, 17.648], [9.702, 4.813, 16.123], [8.997, 6.167, 16.076]]}, "structure_after_r2SCAN": {"cell_angstrom": [10.5, 10.5, 29.0], "elements": "O O Si O O O O Si O O O Si O O O Si O Si Si O O O O O O O Si O Si Si O O O Si O O Si O Si O Si O O O O Si O O Si O Si O O O O Si O O Si O O Si Si O O Si Si O Si Si O O O Hf O Hf O Hf Hf Hf Hf Hf O O O O O Hf O O O O O O O Hf O Hf O Hf O Hf O O Hf O Hf O Hf O O O Hf O O O O Hf O O O O O Hf O Hf Hf O O O Hf O Hf O O O O Hf O Hf O O O O P O O O O O P O O O P O P O", "tags": "01110110011110011111010011011001010100000110011000001100011110110000110111122212122222121112121122212221112212111122212212121121121111112222212111111111111111", "positions_angstrom": [[8.967, 6.445, 8.493], [9.984, 10.362, 12.983], [1.408, 3.381, 12.217], [4.95, 6.846, 10.019], [9.405, 0.626, 8.379], [8.536, 5.968, 12.762], [9.258, 4.808, 10.584], [9.169, 3.607, 6.624], [5.308, 5.463, 5.665], [5.51, 3.25, 13.193], [8.165, 8.538, 12.803], [7.632, 7.17, 12.147], [3.749, 8.033, 12.052], [7.286, 8.563, 8.256], [1.901, 3.538, 7.906], [0.765, 0.366, 12.134], [8.391, 10.446, 10.894], [2.029, 4.358, 9.286], [9.6, 10.343, 9.77], [2.852, 9.505, 10.026], [4.008, 9.13, 7.745], [3.604, 4.719, 9.423], [6.119, 5.39, 8.098], [0.86, 5.498, 9.166], [4.49, 0.061, 11.768], [8.178, 3.336, 12.407], [3.455, 10.267, 8.741], [5.883, 4.294, 11.112], [3.292, 9.486, 11.586], [6.698, 5.622, 6.546], [3.082, 10.198, 5.584], [0.416, 0.346, 10.546], [2.336, 0.606, 7.917], [8.492, 10.06, 12.465], [7.866, 4.524, 6.199], [1.062, 1.866, 12.552], [9.377, 0.523, 6.752], [7.292, 7.122, 6.19], [1.704, 3.716, 6.303], [3.676, 7.601, 5.45], [1.979, 0.696, 6.322], [2.007, 9.907, 12.472], [6.077, 6.967, 12.47], [3.804, 6.419, 7.63], [4.608, 0.813, 9.264], [4.425, 3.931, 12.1], [6.404, 1.746, 11.136], [8.884, 2.026, 6.3], [8.414, 7.812, 9.167], [9.402, 3.874, 8.209], [4.685, 5.792, 8.821], [0.396, 0.261, 6.174], [1.588, 3.57, 10.632], [2.704, 3.778, 13.154], [2.661, 4.949, 5.74], [9.754, 5.168, 9.114], [0.123, 4.007, 5.942], [0.161, 4.31, 12.753], [6.638, 3.141, 11.97], [3.918, 5.483, 12.089], [7.776, 7.36, 10.561], [7.172, 8.71, 6.622], [9.17, 4.605, 12.167], [3.925, 2.598, 11.213], [8.358, 9.813, 6.254], [4.127, 9.036, 6.129], [3.829, 6.07, 6.047], [2.122, 2.226, 5.746], [4.709, 6.806, 11.626], [4.867, 1.325, 10.807], [5.762, 9.239, 5.956], [9.696, 8.768, 9.402], [0.648, 5.343, 15.77], [8.623, 2.594, 17.055], [10.031, 1.581, 17.948], [3.917, 9.763, 22.11], [0.416, 5.882, 23.59], [2.164, 1.926, 23.213], [3.974, 8.684, 18.04], [7.413, 4.519, 22.12], [5.658, 5.801, 19.421], [2.166, 7.178, 23.218], [9.155, 5.929, 21.638], [7.417, 8.326, 23.645], [9.153, 0.678, 21.627], [0.415, 8.324, 23.641], [4.066, 10.217, 19.897], [0.415, 4.516, 22.115], [7.422, 9.921, 20.038], [2.816, 10.438, 17.445], [7.375, 4.677, 20.026], [5.668, 8.648, 21.829], [7.535, 1.561, 18.535], [2.164, 5.928, 21.635], [10.154, 7.318, 19.494], [2.685, 1.838, 16.826], [7.413, 3.074, 23.643], [7.415, 9.765, 22.11], [9.162, 3.402, 21.826], [9.064, 5.704, 19.478], [9.164, 8.648, 21.826], [0.414, 9.764, 22.112], [7.41, 0.632, 23.584], [0.449, 4.696, 20.012], [7.646, 7.982, 16.977], [0.336, 10.122, 20.032], [9.161, 1.928, 23.212], [5.663, 3.402, 21.829], [2.136, 10.715, 19.456], [5.666, 5.93, 21.636], [2.143, 2.104, 18.841], [4.55, 7.402, 19.432], [2.309, 4.305, 15.187], [1.55, 2.494, 15.401], [3.916, 0.629, 23.583], [2.167, 3.399, 21.824], [0.415, 3.072, 23.636], [9.118, 10.668, 19.099], [5.662, 0.679, 21.625], [3.916, 8.323, 23.64], [4.022, 4.512, 19.988], [2.165, 8.649, 21.826], [5.87, 9.434, 17.887], [5.667, 7.178, 23.223], [5.989, 0.827, 15.434], [2.282, 4.169, 19.081], [5.663, 1.924, 23.213], [7.419, 6.786, 18.623], [2.738, 3.886, 17.155], [0.407, 0.631, 23.583], [5.946, 0.425, 19.239], [7.454, 9.34, 15.382], [1.521, 7.101, 19.87], [8.858, 9.302, 17.768], [6.189, 6.852, 15.87], [9.004, 4.069, 15.472], [7.412, 5.882, 23.6], [9.164, 7.179, 23.222], [3.912, 3.071, 23.642], [3.915, 4.515, 22.117], [2.162, 0.676, 21.63], [2.141, 6.026, 18.459], [3.915, 5.881, 23.592], [2.172, 8.692, 18.992], [4.85, 6.223, 16.241], [7.468, 0.434, 13.453], [4.215, 2.483, 15.519], [3.894, 7.416, 16.543], [6.621, 3.071, 16.401], [4.113, 5.375, 15.205], [5.489, 2.107, 16.262], [9.52, 4.624, 17.702], [5.094, 5.386, 17.522], [8.466, 1.163, 15.629], [7.411, 10.782, 14.997], [4.942, 1.627, 17.637], [9.674, 5.216, 16.204], [9.034, 6.599, 16.236]]}, "run_times": ["melt and quench of 2 cells with the learned potential PET-MAD, 64 runs (158 atoms): 2,179 to 6,415 s each on 4 vCPUs (AMD EPYC, Intel Xeon).", "r²SCAN relaxation, 128 runs (158 atoms): 103 to 735 s each on 16 vCPUs (AMD EPYC, Intel Xeon).", "HSE06 single point, 4 runs (158 atoms): 361 to 470 s each on 16 vCPUs (AMD EPYC)."]}